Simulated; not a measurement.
{"formula": "Co2In2Ga", "space_group": "Immm", "property": "magnetocrystalline anisotropy and orbital moments", "method": {"name": "r²SCAN with spin–orbit coupling, in the projected form, by second variation, summed by tetrahedra", "program": "dft", "known_error": "On 20 ferromagnetic metals in our tests, given their measured structures and orders, it had the measured easy direction for 16 and the anisotropy constant within a factor of two for 10, but another order can reverse its sign. r²SCAN has no unique form for spins that can tilt. On 60 random magnets with small cells, in the DFT code but with smearing, older PAW data and coarser k-meshes, the spin–orbit part in its multicollinear form, which we trust less, differed from the projected form's by a median of 21%, and had the other sign for 6. In the projected form, second variation came within 10% of self-consistent runs for 56 of the 58 of those that had both."}, "notes": ["The anisotropy is for 0 K, and includes the dipolar energy. We haven't tested the orbital moments against measurements.", "The remaining notes are on the crystal's structure and ground state.", "r²SCAN puts the magnetic metals Cr, Fe and Co too low in energy beside many of their compounds, so one that has been made can seem unstable, most of all where that element is among its competing phases.", "r²SCAN can give a metal moments that are too large, or that the real one lacks, and can choose the wrong order."], "caution": "Some of these results are doubtful; see the notes after them.", "structure": {"cell": {"a": 3.977, "b": 5.003, "c": 8.108}, "sites": [["Co", "4g", 0, 0.2627, 0], ["In", "4i", 0, 0, 0.3025], ["Ga", "2b", 0, 0.5, 0.5]], "relaxed_in": "r²SCAN", "starting_structure": "a calculated one from the Alexandria database"}, "values": {"anisotropy_constant_MJ_per_m3": 0.044, "anisotropy_energy_meV_per_magnetic_atom": 0.011, "hard_axis": "b", "direction_is_clear_of_the_k_point_error": false, "spin_magnetisation_T": 0.33, "orbital_moments_μB": {"spins along a": {"Co": 0.083, "In": -0.003, "Ga": 0.0}, "spins along c": {"Co": 0.079, "In": -0.003, "Ga": -0.003}}}, "ground_state": {"method": "r²SCAN", "program": "dft", "energy_above_hull_meV_per_atom": 69, "magnetic_order": "ferromagnetic"}, "notes_on_the_results": {"notes": ["Spin–orbit coupling is added to the collinear state by second variation. In r²SCAN the spin moments within atomic spheres are Co 1.33, In −0.03, Ga −0.05 μB.", "The easiest direction comes out as a. Spins along c cost 0.011 meV per magnetic atom more, and along b, the hardest, 0.512. The barrier between the first two is K = 0.044 MJ/m³, to within about 0.039 from the k-points and how they are summed. K is too near its error, so which direction is easier isn't settled.", "In meV per magnetic atom, the energy along c less that along a is made of +0.0143 from spin–orbit coupling in second variation with smearing, −0.0033 from removing the smearing and +0.0001 from the dipolar fields between the atoms (without a sample's shape). Half the change in each element's spin–orbit energy is Co −0.0131, In +0.0281, Ga +0.0000. That splits what two elements cause together equally between them, and would add up to the first part if second order were exact.", "Orbital moments are means over a site's atoms, projected on orthogonalised (Löwdin) atomic orbitals, in second variation, and positive where parallel to the atom's spin.", "The anisotropy field 2|K|/M would be 0.330 T and the hardness 0.70, but no field, magnetic hardness or energy product is given as a value, since K's sign isn't settled.", "The dipolar part is summed over the spin density of the run without spin–orbit coupling. It leaves out each atom's field on itself, taking an atom to be all the points that lie nearest to it. With touching spheres as the atoms, it would be +0.0002 meV per magnetic atom, in place of +0.0001.", "In its projected form, r²SCAN sees the spin density only along the direction that is being tested, so a tilt of the spins away from that direction has no exchange field.", "The finest k-mesh has 4,800 points. The directions' energies are summed on it by tetrahedra, which have no smearing but converge more slowly with the k-mesh. The density, the spin and orbital moments and the elements' shares have a Gaussian smearing of 0.1 eV. The PAW data and the cutoff, of 561 eV, are the defaults of the DFT code."]}, "run_times": {"this_property": ["r²SCAN single point (5 atoms, 600 k-points, spin-polarised): 15 s on 4 vCPUs (Intel Xeon).", "NumPy and SciPy, dipolar sum over the spin density: 2 s on 4 vCPUs (Intel Xeon).", "r²SCAN single point with force-theorem magnetic anisotropy, continued from the converged state (5 atoms, 600 k-points, 4,800-point k-mesh for the non-self-consistent bands, spin-polarised): 1.8 min on 4 vCPUs (Intel Xeon).", "Together these used 8.1 vCPU-minutes."]}}